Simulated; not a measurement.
{"formula": "PuTa3O10", "space_group": "Fddd", "property": "band gap", "method": {"name": "HSE06, without phonons or spin–orbit coupling", "program": "dft", "known_error": "We have no test on such magnets, and in our tests on four magnetic dioxides of actinides HSE06 missed the measured gap by 0.3 eV on average."}, "notes": ["The least direct gap is taken within one spin.", "HSE06's band edges were sought on its k-mesh, at points where the ground state's bands lie at or near their edges, and where its own levels pointed to a narrower gap. So a place that symmetry doesn't fix is usually taken from those bands, and is only rough.", "Spin–orbit coupling, which is left out, splits a partly filled f shell, and may change this gap markedly.", "Coordinates of k are in the reciprocal axes of the conventional cell.", "The remaining notes are on the crystal's structure and ground state.", "A partly filled 5f shell has several states in r²SCAN, and a calculation can end in one that is up to 0.1 eV per atom above the lowest, with another gap and another ranking of the magnetic orders.", "r²SCAN puts the filled 5f levels of plutonium too high and the empty ones too low, so the real gap may be much wider than r²SCAN's, as it was by 1.5 to 2 eV in our tests of three dioxides.", "r²SCAN can choose the wrong magnetic order, or give one to a crystal that really has none."], "caution": "The crystal's structure or ground state is in some doubt; see the notes after the results.", "structure": {"origin_choice": 2, "cell": {"a": 7.438, "b": 12.845, "c": 15.95}, "sites": [["Pu", "8a", 0.125, 0.125, 0.125], ["Ta", "8b", 0.125, 0.125, 0.625], ["Ta", "16g", 0.125, 0.125, 0.387], ["O", "16f", 0.125, 0.3298, 0.125], ["O", "16g", 0.125, 0.125, 0.0107], ["O", "16g", 0.125, 0.125, 0.5017], ["O", "32h", 0.0704, 0.2724, 0.8788]], "relaxed_in": "r²SCAN", "starting_structure": "a guess, made by putting other elements into another crystal's structure, and relaxing or resizing it with learned potentials"}, "values": {"band_gap_eV": 4.27, "gap_type": "indirect", "valence_top_at": "near k = (0.67, 0, 0)", "conduction_bottom_at": "near k = (0, 0, 0.67)", "least_direct_gap_eV": 4.34, "least_direct_gap_at": "near k = (0.67, 0, 0)", "band_gap_with_spin_orbit_eV": null}, "ground_state": {"method": "r²SCAN", "program": "dft", "energy_above_hull_meV_per_atom": 0, "band_gap_eV": 2.05, "band_gap_with_spin_orbit_eV": 1.55, "magnetic_order": "ferromagnetic", "kind_of_order_is_decided_in_this_method": false}, "notes_on_the_results": {"notes": ["Both edges belong to the majority spin.", "HSE06 with spin–orbit coupling isn't set up here for magnets. The change that the coupling makes in r²SCAN would leave a gap of 3.77 eV, but what it does to this partly filled shell there needn't hold in HSE06.", "The remaining notes are on the crystal's structure and ground state.", "The ground state's moments on plutonium are the spins alone, without the orbital moments that spin–orbit coupling brings. The real moments on plutonium, and their order, may be quite different, or they may vanish.", "The magnetic order is undecided, since the lowest states are too close to rank with confidence."]}, "run_times": {"this_property": ["HSE06 single point with band energies, 2 runs (28 atoms, 3×3×3 k-mesh, bands at 6 k-points, spin-polarised): 8.6 to 11 min each on 16 vCPUs (Intel Xeon).", "PBEsol+U single point, 2 runs (28 atoms, 2×2×2 k-mesh, spin-polarised): 31 to 40 s each on 4 vCPUs (Intel Xeon).", "PBEsol+U search for the lowest filling of the orbitals (28 atoms, 2×2×2 k-mesh, spin-polarised, light settings): 2.4 min on 4 vCPUs (Intel Xeon).", "Together these used 5.5 vCPU-hours."]}}